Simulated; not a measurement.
{"title": "Na dissolved in Ag", "series": ["Guests in Ag, on the host's site", "Na in elemental metals, on the host's site"], "method": "Plane-wave PAW DFT in our DFT code, in a neutral periodic cell of the ideal crystal, of fixed size, at 0 K, with no zero-point energy or spin–orbit coupling. The learned potential PET-MAD-S 1.6 proposed starting structures, and gives none of the values. r²SCAN relaxed them with quicker settings: a 2×2×2 k-mesh, a smearing of 0.2 eV, coarser grids, larger cores for a host's late metals, and plane waves that fade out around 390 eV. r²SCAN's energies are single points at those structures, on a 6×6×6 mesh (interpolated from a coarser one) with that cutoff at 450 eV and a search for lower electronic and magnetic states, and are extrapolated from a smearing of 0.1 eV to none. PBEsol, RPBE and optB86b-vdW gave single points on the coarse mesh, with spin only where r²SCAN has moments and with those structures stretched to each one's own lattice, and take r²SCAN's correction for the mesh.", "definitions": "A solution energy is that of putting one guest atom in the crystal, and is positive where that costs energy. The guest comes from body-centred cubic Na. A removed host atom joins the host. A relaxation volume is by how much the defect would swell a free crystal, from the cell's pressure. The strain energy is roughly what that swelling would take off the solution energy, and hasn't been taken off. A route's highest saddle includes the making of any vacancy, and so is its activation energy in equilibrium, along its easiest direction. Routes and sites that aren't listed aren't compared, and may be lower.", "known_errors": "These solution energies haven't been checked against measurements. In metals, solutes' activation energies by vacancies were on average 6% off the measured ones, and their differences 74%. That misses our mark for the differences. In tests, a final mesh 1.6 times as dense moved 9 solution energies by 0.03 eV on average (0.9% of their size, and 0.06 eV at most). Cells of twice the size moved 15 solution energies by 0.05 eV on average (1.4% of their size, and 0.19 eV at most). VASP in our DFT code's place moved 9 solution energies by 0.01 eV on average (0.3% of their size, and 0.03 eV at most).", "host": {"name": "Ag", "structure": "face-centred cubic", "space_group": "Fm-3m (225)", "r²SCAN lattice constants, Å": [4.105, 4.105, 4.105], "r²SCAN bulk modulus, GPa": 104, "supercell": "108 sites, at least 12.31 Å from their images"}, "sites": {"on the Ag site": {"solution energy, eV": {"r²SCAN": 0.1, "PBEsol": 0.16, "RPBE": -0.01, "optB86b-vdW": 0.05}, "agreement": "r²SCAN, PBEsol, RPBE and optB86b-vdW put it from -0.01 to 0.16 eV, a spread of 170% of r²SCAN's value, and differ on its sign.", "in r²SCAN": {"guest's nearest atoms' distances, Å": {"Ag": [2.93, 2.93, 2.93, 2.93, 2.93, 2.93, 2.93, 2.93, 2.93, 2.93, 2.94, 2.94]}, "guest's Bader charge, e": 0.77, "guest's Bader volume, Å³": 7.8, "guest's moment, μB": 0.0, "relaxation volume, Å³": 3.5, "those distances in the perfect crystal, Å": {"Ag": [2.9, 2.9, 2.9, 2.9, 2.9, 2.9, 2.9, 2.9, 2.9, 2.9, 2.9, 2.9]}, "guest's distance from the site, Å": 0.0, "largest move of a host atom, Å": 0.03, "strain energy of the fixed cell, eV": 0.0, "atoms around the guest (x y z from it, Å)": "Ag 0.00 2.07 2.07; Ag 0.00 2.07 -2.07; Ag 2.08 -2.07 0.00; Ag -2.08 0.00 2.07; Ag 0.00 -2.07 -2.08; Ag 0.00 -2.08 2.07; Ag -2.08 -2.07 0.00; Ag 2.07 0.00 -2.08; Ag 2.08 0.00 2.08; Ag -2.08 0.00 -2.07; Ag 2.08 2.08 0.00; Ag -2.08 2.07 0.00"}}}, "compared": {"each route's highest saddle over the guest on its lowest site, eV": {"by vacancies": {"r²SCAN": 1.33, "PBEsol": 1.55, "RPBE": 1.06, "optB86b-vdW": 1.47}}}, "run_times": ["r²SCAN relaxation of the perfect supercell, in our DFT code (108 atoms): 87 s on 16 vCPUs (AMD EPYC).", "r²SCAN single points at the full cutoff, on the fine mesh with a search for lower electronic states, and on the coarse mesh, in our DFT code, 2 runs (108 atoms): 44 to 51 s each on one H100.", "single points in PBEsol, RPBE, optB86b-vdW, in our DFT code, 2 runs (108 atoms): 12 to 21 s each on one H100.", "relaxations of a reference crystal or molecule in each functional, in our DFT code, 4 runs (1 to 2 atoms): 10 to 16 s each on 8 vCPUs (AMD EPYC, Intel Xeon).", "a search for single sites' forms with the learned potential PET-MAD-S 1.6, which only proposes structures (108 atoms): 96 s on 4 vCPUs (AMD EPYC).", "r²SCAN relaxations of one site, in our DFT code (108 atoms): 123 s on 8 vCPUs (Intel Xeon 6975P-C)."]}